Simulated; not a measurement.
{"formula": "FeSb3(PO4)6", "space_group": "R3", "property": "orbital make-up of the electronic states", "method": {"name": "r²SCAN+U (U = 2.5 eV on Fe), with Löwdin's projections of the states", "program": "our DFT code", "known_error": "In our tests on eleven compounds of Cr to Ni, VASP's U, which acts on other orbitals than our DFT code's, gave the d states 1 to 9 points more of the valence edge, in one made the lowest empty state another band's, and moved the d states' centre up by up to 0.4 eV and the anion's p down by up to 0.6 in the five where those were compared, while another choice of orbitals often changes a share by 10 to 60% of itself."}, "notes": ["Our DFT code projects the states on free atoms' orbitals, made orthogonal by Löwdin's method, and our own script averages over energy, so counts and shares are approximate.", "A shell's centre is the mean energy of the middle 80% of its filled states, over all its element's atoms, and its marks are the means around their 10% and 90% points. Its count includes its share of the bonds, so a formally empty shell has one too.", "What a shell has below the lowest energy that is counted, as in the 2s bands of N, O and F, is left out, so its count can be short.", "Energies are from the valence-band top, and states are counted down to −12 eV, or −17 for Sb 5s. A shell may have gaps between its marks, so its centre is a mean and needn't be a level. Weight in a distant band can pull a mark far out, and the centre too.", "The U lowers the filled states of the shell that it acts on and raises the empty ones, so these figures depend on its size.", "The shares of the highest filled and the lowest empty state are means over any states that are degenerate with them. Those within 0.3 eV can differ, since a flatter band nearby can outweigh that state.", "The rest of the states lies in shells that aren't named, such as most elements' outer s, or in no orbital, as between the atoms. Most metals' empty p shells aren't projected on, so their neighbours' counts and shares take in part of that weight.", "These states are calculated without spin–orbit coupling, which would split Sb 5p.", "The remaining notes are on the crystal's structure and ground state.", "In our tests on oxides, the gap in r²SCAN with a U missed measured ones by 0.5 eV on average, and was about as often too wide as too narrow.", "r²SCAN+U can choose the wrong magnetic order, or give one to a crystal that really has none."], "caution": "The crystal's structure or ground state is in some doubt; see the notes after the results.", "structure": {"cell": {"a": 8.29, "c": 22.41}, "sites": [["Fe", "3a", 0, 0, -0.0006], ["Sb", "3a", 0, 0, 0.2087], ["Sb", "3a", 0, 0, 0.5079], ["Sb", "3a", 0, 0, 0.715], ["P", "9b", 0.0418, 0.6669, 0.2743], ["P", "9b", 0.0488, 0.3788, 0.7743], ["O", "9b", 0.0084, 0.2006, 0.0504], ["O", "9b", 0.0371, 0.8288, 0.9477], ["O", "9b", 0.0805, 0.8597, 0.5582], ["O", "9b", 0.0925, 0.8692, 0.2583], ["O", "9b", 0.1489, 0.6881, 0.3329], ["O", "9b", 0.1669, 0.4689, 0.4365], ["O", "9b", 0.193, 0.4421, 0.826], ["O", "9b", 0.1929, 0.4462, 0.1246]], "relaxed_in": "r²SCAN+U (U = 2.5 eV on Fe)", "starting_structure": "a calculated one from the Alexandria database"}, "values": {"filled_shells": {"Fe 3d": {"electrons_per_atom": 5.5, "centre_eV": -5.21, "lower_mark_eV": -7.1, "upper_mark_eV": -1.3}, "Sb 5s": {"electrons_per_atom": 0.7, "centre_eV": -10.32, "lower_mark_eV": -11.5, "upper_mark_eV": -5.0}, "Sb 5p": {"electrons_per_atom": 1.1, "centre_eV": -6.95, "lower_mark_eV": -9.1, "upper_mark_eV": -3.0}, "P 3p": {"electrons_per_atom": 1.1, "centre_eV": -5.33, "lower_mark_eV": -8.2, "upper_mark_eV": -2.3}, "O 2p": {"electrons_per_atom": 5.1, "centre_eV": -2.98, "lower_mark_eV": -7.5, "upper_mark_eV": -0.5}}, "shares_within_0.3_eV_of_the_valence_band_top_percent": {"O 2p": 93, "Fe 3d": 3, "P 3p": 1, "the rest": 2}, "shares_within_0.3_eV_of_the_conduction_band_bottom_percent": {"Fe 3d": 86, "O 2p": 8, "Sb 5s": 2, "P 3p": 1, "the rest": 3}, "shares_of_the_highest_filled_state_percent": {"O 2p": 90, "Fe 3d": 6, "P 3p": 1, "the rest": 2}, "shares_of_the_lowest_empty_state_percent": {"Fe 3d": 67, "Sb 5s": 12, "O 2p": 10, "P 3p": 4, "the rest": 8}, "other_spins_edge_below_the_valence_band_top_eV": 0.01, "other_spins_edge_above_the_conduction_band_bottom_eV": 0.11, "top_and_bottom_have_opposite_spins": true}, "ground_state": {"method": "r²SCAN+U", "program": "our DFT code", "energy_above_hull_meV_per_atom": 0, "magnetic_order": "ferromagnetic", "kind_of_order_is_decided_in_this_method": false}, "notes_on_the_results": {"notes": ["The remaining notes are on the crystal's structure and ground state.", "The magnetic order is undecided, since the lowest states are too close to rank with confidence. The spins lie 8.3 Å or more apart and hardly couple, so they would be paramagnetic at all but the lowest temperatures."]}, "run_times": {"this_property": ["Our DFT code, r²SCAN+U single point with density of states (34 atoms, 4×4×4 k-mesh, 8×8×8 k-mesh for the density of states, spin-polarised): 3.4 min on 16 vCPUs (AMD EPYC)."]}}